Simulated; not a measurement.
{"step": "AlCpI* → Al(Cp)* + I*", "abbreviations": {"Cp": "cyclopentadienyl, C5H5"}, "face": "Ni₂Al₃(10-11)", "about": "Part of a network of reactions for the thermal atomic layer deposition of Ni2Al3 on itself. The slab was cut from the crystal at rev-vdW-DF2's lattice (a = 4.023, c = 4.895 Å), and is 8.5 Å thick, with its lowest 56% of atoms held and Al outermost. In rev-vdW-DF2 it had the lowest surface energy of 27 endings of 9 low-index faces that aren't polar, each in its smallest cell, at chemical potentials midway between those of the film's equilibria with its two neighbouring solids. In rev-vdW-DF2's tests of this slab with Cl, CO and an adatom, a finer k-mesh than the energies' moved an energy of adsorption by up to 0.01 eV (0.9%), a wider cell (where the site was the same) by 0.01 eV (0.9%), and more held layers by 0.04 eV (2.9%), where the percentages are of those energies' mean size.", "method": "Plane-wave PAW DFT in our DFT code. rev-vdW-DF2 made the structures and vibrations, from starts that learned potentials proposed, and r²SCAN+rVV10, optB88-vdW and RPBE are single points on those structures. optB88-vdW is close kin to rev-vdW-DF2, so their agreement shows little, and RPBE has no dispersion, so it binds large fragments too weakly. A star marks what is adsorbed. Each fragment is alone in its cell on a clean face, where a film that grows is crowded and rough. Energies are electronic, with no zero-point energy unless they say so. The slab is Al60Ni30, with its lowest 50 atoms held, in a cell of 1.21 nm² by 27.5 Å, with a dipole correction. Its k-mesh is 2×2 shifted for structures and 3×3 for energies, which are extrapolated from a Gaussian smearing of 0.2 eV. Each energy had a search for lower electronic states. rev-vdW-DF2's also tested for a magnet, and the other methods have spin only where it found one. Wavenumbers are with the slab held still, so by the reduced mass the stretch of a bond to one of its atoms is too low, by up to about half where that atom is much the lighter. Reactants and products are each at their lowest found, and apart, from runs that aren't among those timed here. Atoms count as bonded within 1.22 times the sum of their covalent radii plus 0.1 Å, and hollows of different stacking aren't told apart.", "search": "The learned potential PET-MAD began 18 scans and 40 guesses with the bonds half made, and refined the lowest, which it also tried at 24 other places. Another learned potential climbed from 32 copies of the lowest tops. DFT tried 2 of the lowest paths, and a lower one may exist. Moves between sites and conformers are taken to be faster than the step. One calculator jumped between all these structures, which is the likely cause of any warning on its trajectory's energy.", "known_errors": ["Against 15 barriers of small molecules on Ru, Rh, Ir and NiAl, derived from measurements (three are those of functionals that match molecular beams, one of them RPBE), the mean absolute error was 0.41 eV (46% of the mean size) in rev-vdW-DF2, 0.50 (55%) in r²SCAN+rVV10, 0.35 (39%) in optB88-vdW and 0.16 (18%) in RPBE. On average rev-vdW-DF2 put the 7 from the gas 0.56 eV (77%) too low, the 5 splittings on the surface 0.29 eV (31%) too low and the 3 recombinations 0.28 eV (22%) too high. In rev-vdW-DF2, 29 differences between them of over 0.2 eV (0.87 on average) were 58% off, and 86% had the right sign. So rev-vdW-DF2 missed our pass mark (0.2 eV and 25%, with differences under 50% off and 85% right in sign). RPBE met it. Trends between faces are barely tested. No measured case had a halogen, a precursor or a large ligand, or was on Mo or a silicide.", "In all 26 whole reactions that were checked against tabulated enthalpies (of metal halides, carbonyls and RuO₄), all four methods put the way from the gaseous precursor to the film too far uphill, by a mean 1.6 to 1.9 eV a molecule (47% to 57% of the mean size). Their spread doesn't show this error, and how it's shared among the steps is unknown.", "A random 162 steps were searched again on PET-MAD alone, about three times as hard and from another seed. In rev-vdW-DF2 its top was over 0.1 eV lower (about 14% of a typical barrier) in 24, and that much higher in 11. Only 10 of the lower ones were converged saddles that lead to the products, and those were at most 0.5 eV lower.", "As a test of the program alone, VASP made r²SCAN+rVV10 single points on the same structures for 1099 steps of smaller fragments without spin. Its barriers differed from our DFT code's by a mean 0.004 eV (0.6% of their mean size), and by at most 0.03."], "outcome": "The top is a saddle that was converged on DFT's forces, with a negative curvature along its mode. DFT relaxations from its two sides gave the structures before and after it. Those could stop at 0.05 eV/Å, so either may be a shelf and no true minimum. The Al–I distance is already 3.44 Å in the minimum before this saddle, which is past what counts as a bond. DFT also followed that first stretch, and its top lies 0.04 eV lower in rev-vdW-DF2, though that is no converged saddle.", "top_above_the_reactants_eV": {"rev-vdW-DF2": 0.11, "r²SCAN+rVV10": 0.1, "optB88-vdW": 0.11, "RPBE": 0.07, "range": "0.04 eV, of values near zero (0.01 eV without RPBE)"}, "reaction_energy_eV": {"rev-vdW-DF2": -0.22, "r²SCAN+rVV10": -0.24, "optB88-vdW": -0.18, "RPBE": -0.82, "range": "0.64 eV, 175% of their mean size (0.06 eV without RPBE)", "signs": "agree"}, "rates": {"about": "By transition-state theory, at kT/h over the highest in free energy of the top and the two sides, with no tunnelling, diffusion or count of equivalent paths. Where two fragments meet, a constant is per site, and is to be multiplied by both coverages. The adsorbate's atoms vibrate harmonically on a rigid slab, with imaginary modes and those under 50 cm⁻¹ raised to that, which understates the entropy of what is loosely bound.", "°C": [200, 300, 400], "forward": {"rev-vdW-DF2_zero_point_change_to_the_top_eV": -0.01, "rev-vdW-DF2_prefactor_over_the_top_at_300_°C_per_s": "1.8e+12", "log10_rate_constant_per_s": {"rev-vdW-DF2": [11.1, 11.3, 11.5], "r²SCAN+rVV10": [11.3, 11.5, 11.6], "optB88-vdW": [11.1, 11.3, 11.5], "RPBE": [11.6, 11.7, 11.8], "range": [0.5, 0.4, 0.3], "range_without_RPBE": [0.2, 0.2, 0.1]}}, "backward": {"rev-vdW-DF2_zero_point_change_to_the_top_eV": -0.07, "rev-vdW-DF2_prefactor_over_the_top_at_300_°C_per_s": "4.6e+10", "log10_rate_constant_per_s": {"rev-vdW-DF2": [7.9, 8.3, 8.7], "r²SCAN+rVV10": [7.8, 8.3, 8.6], "optB88-vdW": [8.3, 8.7, 9.0], "RPBE": [2.0, 3.5, 4.5], "range": [6.3, 5.2, 4.5], "range_without_RPBE": [0.5, 0.4, 0.4]}}}, "in_rev-vdW-DF2": {"apart": {"AlCpI*": "Al to 4 Al; C to 1 Al (×2); I to 1 Al", "Al(Cp)*": "Al to 4 Al", "I*": "I to 2 Al"}, "along_the_path": {"before": {"eV_against_the_top_on_the_structures_mesh": -0.03, "parting_Al1–I12_Å": 3.44, "bonded": "Al to 4 Al; C to 1 Al (×2); I to 2 Al"}, "top": {"eV_against_the_top_on_the_structures_mesh": 0.0, "parting_Al1–I12_Å": 3.9, "bonded": "Al to 4 Al; C to 1 Al (×2); I to 1 Al"}, "after": {"eV_against_the_top_on_the_structures_mesh": -0.09, "parting_Al1–I12_Å": 4.35, "bonded": "Al to 4 Al; C to 1 Al (×2); I to 2 Al"}}, "at_the_top": {"bonds_to_the_slab_Å": {"Al1–Al(s)": [2.63, 2.64, 2.69, 2.73], "C4–Al(s)": [2.08], "C6–Al(s)": [2.21], "I12–Al(s)": [2.66]}, "own_bonds_Å": {"C2–C4": 1.49, "Al1–C6": 2.44, "C4–C6": 1.54, "Al1–C8": 2.0, "C6–C8": 1.53, "C2–C10": 1.36, "C8–C10": 1.48}, "bader_charge_e": -1.85, "bader_charges_e": {"Al1": 0.57, "C2": -0.08, "C4": -0.55, "C6": -0.58, "C8": -0.55, "C10": -0.04, "I12": -0.71}, "work_function_eV": {"clean": 3.87, "with_it": 4.07}, "largest_move_of_a_slab_atom_Å": 0.44, "wavenumbers_cm-1": "7i 32 65 107 109 149 158 195 203 239 274 390 538 620 710 720 782 787 826 881 894 928 940 992 1018 1086 1143 1184 1214 1326 1499 2844 2968 2981 3055 3097", "structure_Å": "Al1 0.00 0.00 1.87; C2 -3.51 -0.72 2.80; H3 -4.56 -0.43 2.84; C4 -3.03 -1.97 2.16; H5 -3.41 -2.88 2.68; C6 -1.50 -1.87 2.29; H7 -0.97 -2.81 2.52; C8 -1.21 -0.73 3.28; H9 -0.69 -0.99 4.22; C10 -2.50 -0.04 3.41; H11 -2.63 0.90 3.96; I12 0.16 3.81 2.72; Al(s) 1.72 -1.04 0.15; Al(s) -1.65 1.01 -0.05; Al(s) 0.98 1.70 0.02; Al(s) -1.00 -1.72 0.15; Al(s) -3.75 -2.33 0.24; Al(s) 0.33 4.52 0.16"}}, "run_times": ["a search for a fragment's poses with the learned potential PET-MAD (102 atoms): 1,612 s on 16 vCPUs (Intel Xeon).", "a search for a step's saddles with the learned potential PET-MAD (102 atoms): 875 s on 16 vCPUs (AMD EPYC).", "rev-vdW-DF2 search for a saddle and its ends in our DFT code, with the learned potential PET-MAD choosing the steps, 3 runs (102 atoms): 181 to 1,057 s each on 16 vCPUs (AMD EPYC, Intel Xeon).", "rev-vdW-DF2 relaxation of a slab in our DFT code (90 atoms): 31 s on 16 vCPUs (AMD EPYC).", "rev-vdW-DF2 single point on a slab in our DFT code, with a search for lower electronic states, 3 runs (90 to 102 atoms): 22 to 587 s each on 16 vCPUs (AMD EPYC, Intel Xeon).", "r²SCAN+rVV10 single point on a slab in our DFT code, with a search for lower electronic states, 2 runs (90 to 102 atoms): 209 to 348 s each on 16 vCPUs (Intel Xeon).", "optB88-vdW single point on a slab in our DFT code, with a search for lower electronic states, 2 runs (90 to 102 atoms): 110 to 123 s each on 16 vCPUs (Intel Xeon).", "RPBE single point on a slab in our DFT code, with a search for lower electronic states, 2 runs (90 to 102 atoms): 52 to 205 s each on 16 vCPUs (Intel Xeon).", "searches for saddles and their ends with a learned potential, and not DFT (102 atoms): 19 s on one shared H100.", "rev-vdW-DF2 force constants of an adsorbate by finite differences in our DFT code, 2 runs (102 atoms): 902 to 1,080 s each on 16 vCPUs (Intel Xeon)."]}